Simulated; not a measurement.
{"formula": "CeTi2O6", "space_group": "C2/c", "property": "electric field gradients and quadrupole couplings", "method": {"name": "r²SCAN", "program": "dft", "known_error": "In our tests on 74 crystals, 83 quadrupole couplings of various elements lay typically 10% from the measured ones, and within 25% four times in five, though small ones can be far off."}, "notes": ["The gradients are for atoms at rest. Vzz is the tensor's principal value of largest size. A coupling is the size of eQVzz/h, for the isotope's tabulated quadrupole moment Q (Stone, IAEA, INDC(NDS)-0833, 2021). A site's number counts its element's sites in the structure's order.", "Spin–orbit coupling is left out, which can move the gradients at and beside Ce. In our tests it moved some heavy elements' by next to nothing, and Bi's in Bi₂Se₃ by over half.", "The remaining notes are on the crystal's structure and ground state.", "A real form can lie above another if it is made at high pressure or temperature. DFT can also misrank two forms, as r²SCAN puts rutile above anatase, and hcp Co above bcc.", "The gap in r²SCAN is typically 20 to 30% too narrow, by our tests."], "caution": "The crystal's structure or ground state is in some doubt; see the notes after the results.", "structure": {"cell": {"a": 10.556, "b": 8.559, "c": 5.164, "beta": 114.81}, "sites": [["Ce", "4e", 0, 0.1873, 0.25], ["Ti", "8f", 0.2283, 0.4188, 0.9386], ["O", "8f", 0.1358, 0.4112, 0.5344], ["O", "8f", 0.1376, 0.0469, 0.6439], ["O", "8f", 0.1389, 0.2548, 0.04]], "relaxed_in": "r²SCAN", "starting_structure": "a calculated one from the Materials Project"}, "values": {"sites": {"Ce": {"Vzz_1e21_V_per_m2": -12.9, "asymmetry": 0.18}, "Ti": {"Vzz_1e21_V_per_m2": -2.75, "asymmetry": 0.78, "Vzz_axis": "at 26° to its shortest bond (to O)", "isotope": "49Ti", "quadrupole_coupling_size_MHz": 16.4, "highest_NQR_line_MHz": 3.29}, "O1": {"Vzz_1e21_V_per_m2": 2.13, "asymmetry": 0.27, "isotope": "17O", "quadrupole_coupling_size_MHz": 1.32, "highest_NQR_line_MHz": 0.389}, "O2": {"Vzz_1e21_V_per_m2": 1.48, "asymmetry": 0.28, "isotope": "17O", "quadrupole_coupling_size_MHz": 0.917, "highest_NQR_line_MHz": 0.271}, "O3": {"Vzz_1e21_V_per_m2": 1.99, "asymmetry": 0.71, "isotope": "17O", "quadrupole_coupling_size_MHz": 1.23, "highest_NQR_line_MHz": 0.341}}}, "ground_state": {"method": "r²SCAN", "program": "dft", "energy_above_hull_meV_per_atom": 40, "magnetic_order": "none"}, "notes_on_the_results": {"notes": ["The remaining notes are on the crystal's structure and ground state.", "Another structure of this formula, one from the Materials Project in space group C2/m, lies 35 meV per atom below the crystal."]}, "run_times": {"this_property": ["r²SCAN single point with electric field gradients (18 atoms, 180 k-points): 18 s on 16 vCPUs (AMD EPYC)."]}}